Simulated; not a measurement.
{"formula": "Cs4Th3PuS8", "space_group": "R-3m", "property": "Bader charges", "method": {"name": "r²SCAN+rVV10, with Bader's analysis of the density", "program": "our DFT code", "known_error": "In our tests on over 100 crystals, our DFT code's and VASP's mean charges of an element differed by 0.01 e in the median, and by about 0.3 e at most, in perchlorates, where our DFT code's match a calculation with all the electrons."}, "notes": ["A Bader charge is not an oxidation state: in a salt it's usually smaller, and in an alloy it also counts how the atoms share the space.", "Our own script averages the atoms' charges, and gives any maximum of the density on a bond between two like atoms of a non-metal or metalloid to those atoms.", "Electrons between the atoms, as in an electride, count as an atom's unless the density has a maximum there.", "The values leave out spin–orbit coupling.", "The remaining notes are on the crystal's structure and ground state.", "A partly filled 5f shell has several states in r²SCAN, and a calculation can end in one that is up to 0.1 eV per atom above the lowest, with another gap and another ranking of the magnetic orders. In our tests, r²SCAN's volumes for metals with moments on plutonium ran from 6% too small to 10% too large.", "The ground state's moments on plutonium are the spins alone, without the orbital moments that spin–orbit coupling brings. The real moments on plutonium, and their order, may be quite different, and in many such metals they vanish.", "DFT can miss strong correlation in the 5f bands of plutonium, so the real states at the Fermi level may be quite different.", "r²SCAN+rVV10 can give a metal moments that are too large, or that the real one lacks, and can choose the wrong order."], "values": {"mean_charges_e": {"Cs": 0.73, "Th": 2.19, "Pu": 1.6, "S": -1.39}, "mean_basin_volumes_Å3": {"Cs": 36.0, "Th": 22.5, "Pu": 22.3, "S": 31.2}}, "structure": {"cell": {"a": 8.319, "c": 24.197}, "sites": [["Cs", "3a", 0, 0, 0], ["Cs", "9e", 0.5, 0, 0], ["Th", "9d", 0.5, 0, 0.5], ["Pu", "3b", 0, 0, 0.5], ["S", "6c", 0, 0, 0.2305], ["S", "18h", 0.1644, 0.8356, 0.1036]], "relaxed_in": "r²SCAN+rVV10", "starting_structure": "a calculated one from the Alexandria database"}, "ground_state": {"method": "r²SCAN+rVV10", "program": "our DFT code", "energy_above_hull_meV_per_atom": 38, "magnetic_order": "antiferromagnetic"}, "run_times": {"this_property": ["Our DFT code, r²SCAN+rVV10 single point with Bader charges (32 atoms, 224 k-points, spin-polarised): 9.8 min on 16 vCPUs (Intel Xeon)."]}}